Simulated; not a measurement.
{"formula": "BaSrSn2Bi", "space_group": "Imm2", "property": "Mössbauer parameters", "of": {"nucleus": "119Sn"}, "method": {"name": "r²SCAN+rVV10", "program": "dft", "known_error": "In our tests its isomer shifts missed 27 measured ones by 0.12 mm/s on average, and its splittings were typically a quarter off, and too large for tin(II)."}, "notes": ["The parameters are for atoms at rest. Velocities are for the γ ray of 23.87 keV. The splitting has the sign of eQVzz, for the excited level's tabulated quadrupole moment Q of −132 mb (Stone, IAEA, INDC(NDS)-0833, 2021). A site's number counts its element's sites in the structure's order.", "The isomer shift is against CaSnO₃ or SnO₂, from the density at the nucleus by a straight line that is fitted to the measured shifts of 27 sites. How well it ranks similar crystals hasn't been tested.", "Spin–orbit coupling is left out, which can move the gradients at and beside Sn and Bi. In our tests it moved some heavy elements' by next to nothing, and Bi's in Bi₂Se₃ by over half."], "structure": {"cell": {"a": 4.677, "b": 4.966, "c": 15.743}, "sites": [["Ba", "2a", 0, 0, 0], ["Sr", "2b", 0, 0.5, 0.2462], ["Sn", "2a", 0, 0, 0.407], ["Sn", "2b", 0, 0.5, 0.7987], ["Bi", "2a", 0, 0, 0.5914]], "relaxed_in": "r²SCAN+rVV10", "starting_structure": "a calculated one from the Alexandria database"}, "values": {"sites": {"Sn1": {"isomer_shift_mm_per_s": 2.02, "quadrupole_splitting_mm_per_s": 1.0, "Vzz_1e21_V_per_m2": -11.9, "asymmetry": 0.26, "Vzz_axis": "along b"}, "Sn2": {"isomer_shift_mm_per_s": 2.33, "quadrupole_splitting_mm_per_s": 1.39, "Vzz_1e21_V_per_m2": -16.7, "asymmetry": 0.08, "Vzz_axis": "along b"}}, "mean_isomer_shift_mm_per_s": 2.17}, "ground_state": {"method": "r²SCAN+rVV10", "program": "dft", "energy_above_hull_meV_per_atom": 95, "magnetic_order": "none"}, "notes_on_the_results": {"notes": ["By Löwdin's projections, Sn1's valence shell holds 1.34 s and 2.77 p electrons, of which the p orbital along the axis of Vzz holds 1.10 electrons, and the two across it 0.84 each on average; Sn2's valence shell holds 1.46 s and 2.78 p electrons, of which the p orbital along the axis of Vzz holds 1.11 electrons, and the two across it 0.83 each on average. These counts move charge from anions to cations, so they compare only between sites with like neighbours, and to about 0.03 electron. In our tests such counts followed large changes of a gradient, but not always those of about 10%. In a few test crystals an s electron was worth about +3.6 mm/s of shift, and a p electron −0.4."]}, "run_times": {"this_property": ["r²SCAN+rVV10 single point with electric field gradients, 2 runs (5 atoms): 18 s (1,125 k-points) and 30 s (2,304 k-points) on 16 vCPUs.", "r²SCAN+rVV10 single point (5 atoms, 480 k-points): 43 s on 4 vCPUs (AMD EPYC).", "Together these used 16 vCPU-minutes."]}}